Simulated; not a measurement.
{"property": "core-level binding energies and their shifts (XPS)", "surface": "bare monoclinic HfO₂(-111)", "species": "Hf(NMe2)4 (tetrakis(dimethylamido)hafnium), adsorbed whole. Its Hf is bonded to 2 O of the surface; 2 of its N are each bonded to 1 Hf of the surface.", "structure_from": "r²SCAN+rVV10 in our DFT code relaxed it, after a search with a learned potential. It's the lowest structure found in which the adsorbate stays whole, and its reactions, which may lead lower, weren't searched for. In that functional it lies at -3.91 eV from the clean slab and the free adsorbate.", "series": ["Core levels after adsorption of compounds of Hf on bare monoclinic HfO₂(-111), changing the ligands", "Core levels after adsorption of the compounds M(NMe2)4 on bare monoclinic HfO₂(-111), changing the central atom M", "Core levels after adsorption of Hf(NMe2)4 on bare oxides, changing the oxide", "Core levels after adsorption of Hf(NMe2)4 on bare HfO₂, changing its form and face", "Core levels after adsorption of Hf(NMe2)4 on monoclinic HfO₂(-111), changing how the surface is ended"], "slab": "The slab was cut from the bulk crystal, with 3 trilayers, of which the lowest is held. Its back is bare and relaxed. Here its cell has 72 O, 37 Hf, 8 C, 4 N and 24 H in all, on 1.31 nm², which makes 0.76 of the added species per nm².", "definition": "A binding energy is the energy that takes one electron out of that atom's core shell, with the other electrons relaxed and the nuclei held, as in the main line of an X-ray photoelectron spectrum (XPS). It counts from the clean face's vacuum level, with the substrate's own lines held where they are on the clean face, as spectra are aligned in practice. A measured spectrum counts from the sample's Fermi level, and so lies several eV lower, so it's the distances between the lines here, the substrate's included, that compare with one. A shift is this line less the other, so that a positive one is a higher binding energy. Its initial-state part is the change in the depth of the shell's Kohn–Sham level without a hole, and its final-state part is the rest, which is negative where the hole is better screened. Satellites, multiplets and vibrations are left out.", "method": "Plane-wave PAW DFT in VASP 6.6.1, in r²SCAN, HSE06 and PBEsol, all on that one structure, with a cutoff of 450 eV, real-space projectors, Gaussian smearing of 0.05 eV, the Γ point, and the Coulomb kernel cut off across the vacuum. The PAW files are O, Hf_sv_GW, C, N_GW and H. Each energy is the difference of two self-consistent total energies, with and without the hole (ΔSCF). The hole is spherical and has no spin, and the rest of the core is frozen. The runs have no spin. The electron leaves the slab. Our own classical correction turns the thin slab, with a hole in every cell, into a thick solid with one hole. It treats the hole as a charge in a layered dielectric (after Komsa and Pasquarello, Phys. Rev. Lett. 110, 095505, 2013), whose permittivity is the slab's own answer to a field in r²SCAN. With a hole the bands' fillings are held, with few or no empty bands, so VASP's warnings of too few bands and of their order are expected. The energy is minimised until a step gains under 3 meV, or for at most 16 steps (twice, if those still gain over 30), in PBEsol from the ground state's orbitals, and then in each other functional from the last one's. That aims at the state which grows out of the ground state, though where the hole pulls an empty level down, electrons can drift into it. Charges are Bader's, from critic2, and count the hole's own. They're only a rough guide to a shift, since a hole makes its atom's basin swell, and the border between two atoms of one element moves easily. So a species' gain of Bader electrons overstates what the hole draws from the slab, most of all where its atom is bonded to the surface. A bond here is a distance within about 0.4 Å of the sum of two covalent radii.", "scale": "The calculation gives only differences, so each functional is made to match one measured line of each element, which no shift depends on: Hf 4f7/2 at 14.2 eV from the Fermi level in hafnium (as given by the X-Ray Data Booklet), with HSE06 made to match r²SCAN on HfCl4 gas instead; N 1s at 405.52 eV in NH3 gas (as given by Jana and Herbert, 2023); C 1s at 290.84 eV in CH4 gas (as given by Wang and Chong, 2025); O 1s at 539.9 eV in H2O gas (as given by Ozaki et al., 2016). ", "known_errors": "Our lab check was on OH, water and small molecules on oxides, half of them on TiO₂. r²SCAN missed 14 measured shifts between two lines of one element in one sample by 0.30 eV on average, or 11% of their mean size (HSE06 by 0.31 eV and PBEsol by 0.29 eV), and by 1.1 at most, and had the right sign in 14 of the 14 of 0.2 eV or more. It missed 4 distances between lines of unlike elements by 0.34 eV on average, or 0.16% (HSE06 by 0.26 eV and PBEsol by 0.53 eV), and by 0.5 at most. That met our own marks. It had no case like this one, with such a species on this sort of substrate, so these values' errors may be larger. A transition metal's own line in a compound is less sure: r²SCAN missed 6 measured shifts of Ti, Cr, Fe and Co between gases by 0.45 eV on average, or 18% (HSE06 by 0.30 eV). The scale of Hf is set in a metallic crystal, and carries over to other materials less well. On such scales r²SCAN's binding energies of gases were off from measurements by -0.1 to +0.1 eV for Sn, -1.2 to -0.3 eV for Ti, -1.1 to -0.3 eV for Cr, +0.3 to +0.4 eV for Fe and +0.2 to +0.9 eV for Co (at most 0.3%), and no other element was tested. A distance between such a line and another element's has that error too, and shifts between like compounds should be surer. On the molecules by which we chose the PAW files, r²SCAN's shifts differed on average from those of all-electron PySCF, whose whole core relaxes, by 0.04 eV for Hf (2%; 3 molecules; 0.25 eV in the final-state part alone), 0.04 eV for N (1%; 8 molecules; 0.02 eV in the final-state part alone), 0.05 eV for C (1%; 10 molecules; 0.03 eV in the final-state part alone) and 0.03 eV for O (2%; 8 molecules; 0.05 eV in the final-state part alone). In tests on a few insulators and semiconductors, a line moved by 0.03 eV on average and 0.16 at most with the holes twice as far apart, at the same coverage (21 holes, in PBEsol); by 0.03 eV on average and 0.10 at most with a thicker slab (9 holes, in PBEsol); by 0.01 eV on average and 0.08 at most with a finer k-mesh (15 holes, in PBEsol); by 0.03 eV on average and 0.13 at most with a cutoff of 600 eV and exact projectors (9 holes, in r²SCAN). Between our thin slabs of one compound, the distance of the substrate's own lines from each other varies by up to about 0.4 eV (0.7 in SrTiO₃). No shift of a surface species from a free molecule was checked against measurements, and such a one also has the error of the face's vacuum level. The lines are for this coverage, and include the field of the species in the other cells. In three PBEsol tests outside metals, a quarter of the coverage moved a line by 0.14 to 0.37 eV, or 14 to 27% of the species' change to the vacuum level. A line also depends on its structure: bonds 0.02 Å shorter moved one molecule's Hf 4f by 0.22 eV.", "substrate": {"about": "Its own lines are of a hole on one atom near the clean slab's middle, which is only 4 Å under its outermost atoms, moved by their initial-state shifts to the mean of that element's atoms there.", "binding_energy_eV": {"Hf 4f7/2": {"r²SCAN": 21.57, "HSE06": 21.54, "PBEsol": 21.24}, "O 1s": {"r²SCAN": 535.48, "HSE06": 535.48, "PBEsol": 535.65}}, "standard_deviation_of_those_atoms'_levels_in_r²SCAN_eV": {"Hf": 0.1, "O": 0.33}, "electronic_permittivity_in_the_slab's_middle_in_r²SCAN": 4.5, "change_of_the_vacuum_level_from_the_clean_face's_in_r²SCAN_eV": -0.53}, "lines": [{"line": "Hf 4f7/2", "atom": "Hf1", "which_is": "Hf in Hf(NMe2)4, bonded to 4 N, and to 2 O of the surface", "atoms_like_it_with_itself": 1, "bond_lengths_ang": {"N": [2.05, 2.07, 2.22, 2.28], "surface O": [2.17, 2.36]}, "height_over_the_clean_face's_outermost_heavy_atom_ang": 1.6, "binding_energy_eV": {"r²SCAN": 20.59, "HSE06": 20.56, "PBEsol": 20.29}, "shifts": [{"from": "the substrate's own line", "eV": {"r²SCAN": -0.98, "HSE06": -0.98, "PBEsol": -0.95}, "initial-state_part_in_r²SCAN_eV": -0.99, "final-state_part_in_r²SCAN_eV": 0.01}, {"from": "free Hf(NMe2)4's Hf bonded to 4 N", "eV": {"r²SCAN": 0.39, "HSE06": 0.37, "PBEsol": 0.37}, "initial-state_part_in_r²SCAN_eV": 1.3, "final-state_part_in_r²SCAN_eV": -0.91}], "in_r²SCAN": {"bader_charge_without_and_with_the_hole_e": [2.48, 2.51], "species'_gain_of_bader_electrons_with_the_hole": 0.27, "correction_for_the_hole's_images_already_included_eV": 2.74}}, {"line": "N 1s", "atom": "N2", "which_is": "N in Hf(NMe2)4, bonded to 2 C and Hf, and to Hf of the surface", "atoms_like_it_with_itself": 2, "bond_lengths_ang": {"C": [1.46, 1.46], "Hf": [2.22], "surface Hf": [2.28]}, "height_over_the_clean_face's_outermost_heavy_atom_ang": 1.4, "binding_energy_eV": {"r²SCAN": 402.83, "HSE06": 402.9, "PBEsol": 403.01}, "shifts": [{"from": "free Hf(NMe2)4's N bonded to 2 C and Hf", "eV": {"r²SCAN": -0.13, "HSE06": -0.1, "PBEsol": -0.12}, "initial-state_part_in_r²SCAN_eV": 0.89, "final-state_part_in_r²SCAN_eV": -1.02}], "in_r²SCAN": {"bader_charge_without_and_with_the_hole_e": [-1.31, -1.22], "species'_gain_of_bader_electrons_with_the_hole": 0.21, "range_of_the_like_atoms'_initial-state_shifts_from_this_one_eV": [0.0, 0.34], "correction_for_the_hole's_images_already_included_eV": 2.65}}, {"line": "C 1s", "atom": "C3", "which_is": "C in Hf(NMe2)4, bonded to 3 H and N", "atoms_like_it_with_itself": 7, "bond_lengths_ang": {"H": [1.09, 1.1, 1.1], "N": [1.45]}, "height_over_the_clean_face's_outermost_heavy_atom_ang": 4.1, "binding_energy_eV": {"r²SCAN": 290.46, "HSE06": 290.46, "PBEsol": 290.47}, "shifts": [{"from": "free Hf(NMe2)4's C bonded to 3 H and N (the mean of 8 such atoms, at 290.92 eV in r²SCAN, which lie from 290.85 to 290.98)", "eV": {"r²SCAN": -0.45, "HSE06": -0.48, "PBEsol": -0.42}, "initial-state_part_in_r²SCAN_eV": 0.47, "final-state_part_in_r²SCAN_eV": -0.92}], "in_r²SCAN": {"bader_charge_without_and_with_the_hole_e": [0.38, -0.74], "species'_gain_of_bader_electrons_with_the_hole": 0.16, "range_of_the_like_atoms'_initial-state_shifts_from_this_one_eV": [-0.07, 0.16], "correction_for_the_hole's_images_already_included_eV": 2.97}}, {"line": "C 1s", "atom": "C4", "which_is": "C in Hf(NMe2)4, bonded to 3 H and N", "atoms_like_it_with_itself": 1, "bond_lengths_ang": {"H": [1.1, 1.1, 1.11], "N": [1.46]}, "height_over_the_clean_face's_outermost_heavy_atom_ang": 1.2, "binding_energy_eV": {"r²SCAN": 290.84, "HSE06": 290.89, "PBEsol": 290.77}, "shifts": [{"from": "free Hf(NMe2)4's C bonded to 3 H and N (the mean of 8 such atoms, at 290.92 eV in r²SCAN, which lie from 290.85 to 290.98)", "eV": {"r²SCAN": -0.08, "HSE06": -0.05, "PBEsol": -0.13}, "initial-state_part_in_r²SCAN_eV": 1.32, "final-state_part_in_r²SCAN_eV": -1.4}], "in_r²SCAN": {"bader_charge_without_and_with_the_hole_e": [0.3, -0.79], "species'_gain_of_bader_electrons_with_the_hole": 0.16, "correction_for_the_hole's_images_already_included_eV": 2.62}}, {"line": "N 1s", "atom": "N5", "which_is": "N in Hf(NMe2)4, bonded to 2 C and Hf", "atoms_like_it_with_itself": 2, "bond_lengths_ang": {"C": [1.44, 1.45], "Hf": [2.07]}, "height_over_the_clean_face's_outermost_heavy_atom_ang": 2.7, "binding_energy_eV": {"r²SCAN": 402.37, "HSE06": 402.36, "PBEsol": 402.58}, "shifts": [{"from": "free Hf(NMe2)4's N bonded to 2 C and Hf", "eV": {"r²SCAN": -0.59, "HSE06": -0.64, "PBEsol": -0.55}, "initial-state_part_in_r²SCAN_eV": 0.35, "final-state_part_in_r²SCAN_eV": -0.94}], "in_r²SCAN": {"bader_charge_without_and_with_the_hole_e": [-1.28, -1.2], "species'_gain_of_bader_electrons_with_the_hole": 0.17, "range_of_the_like_atoms'_initial-state_shifts_from_this_one_eV": [0.0, 0.26], "correction_for_the_hole's_images_already_included_eV": 2.81}}, {"line": "Hf 4f7/2", "atom": "Hf6", "which_is": "surface Hf bonded to 6 O, and to N of the species", "atoms_like_it_with_itself": 2, "bond_lengths_ang": {"O": [2.06, 2.09, 2.16, 2.16, 2.16, 2.37], "species N": [2.28]}, "height_over_the_clean_face's_outermost_heavy_atom_ang": -0.8, "binding_energy_eV": {"r²SCAN": 21.34, "HSE06": 21.32, "PBEsol": 21.01}, "shifts": [{"from": "the substrate's own line", "eV": {"r²SCAN": -0.23, "HSE06": -0.22, "PBEsol": -0.23}, "initial-state_part_in_r²SCAN_eV": -0.22, "final-state_part_in_r²SCAN_eV": -0.01}], "in_r²SCAN": {"bader_charge_without_and_with_the_hole_e": [2.62, 2.74], "range_of_the_like_atoms'_initial-state_shifts_from_this_one_eV": [0.0, 0.15], "correction_for_the_hole's_images_already_included_eV": 2.46}}, {"line": "O 1s", "atom": "O7", "which_is": "surface O bonded to 3 Hf, and to Hf of the species", "atoms_like_it_with_itself": 1, "bond_lengths_ang": {"Hf": [2.17, 2.32, 2.37], "species Hf": [2.36]}, "height_over_the_clean_face's_outermost_heavy_atom_ang": -0.4, "binding_energy_eV": {"r²SCAN": 535.31, "HSE06": 535.29, "PBEsol": 535.44}, "shifts": [{"from": "the substrate's own line", "eV": {"r²SCAN": -0.18, "HSE06": -0.19, "PBEsol": -0.21}, "initial-state_part_in_r²SCAN_eV": -0.06, "final-state_part_in_r²SCAN_eV": -0.12}], "in_r²SCAN": {"bader_charge_without_and_with_the_hole_e": [-1.38, -0.84], "correction_for_the_hole's_images_already_included_eV": 2.48}}, {"line": "O 1s", "atom": "O8", "which_is": "surface O bonded to 2 Hf, and to Hf of the species", "atoms_like_it_with_itself": 1, "bond_lengths_ang": {"Hf": [2.06, 2.16], "species Hf": [2.17]}, "height_over_the_clean_face's_outermost_heavy_atom_ang": 0.1, "binding_energy_eV": {"r²SCAN": 534.81, "HSE06": 534.78, "PBEsol": 534.99}, "shifts": [{"from": "the substrate's own line", "eV": {"r²SCAN": -0.67, "HSE06": -0.7, "PBEsol": -0.66}, "initial-state_part_in_r²SCAN_eV": -0.7, "final-state_part_in_r²SCAN_eV": 0.03}], "in_r²SCAN": {"bader_charge_without_and_with_the_hole_e": [-1.31, -0.79], "correction_for_the_hole's_images_already_included_eV": 2.52}}], "agreement_of_the_functionals": {"shifts_whose_sign_they_agree_on": 7, "shifts_whose_sign_they_disagree_on": 0, "other_shifts_within_0.1_eV_of_zero_in_one_or_more": 2, "their_mean_span": "0.04 eV, or 11% of the shifts' mean size"}, "clean_face's_top_atoms'_binding_energies_in_r²SCAN_eV": ["O bonded to 2 Hf, 0.0 Å deep: 534.35", "Hf bonded to 6 O, 1.4 Å deep: 21.67", "O bonded to 3 Hf, 0.5 Å deep: 535.17", "Hf bonded to 7 O, 1.4 Å deep: 21.33", "O bonded to 4 Hf, 2.2 Å deep: 535.37", "O bonded to 3 Hf, 1.0 Å deep: 535.04", "O bonded to 3 Hf, 2.5 Å deep: 535.28"], "structure": {"about": "In Å, with z along the outward normal. The atoms with lines are numbered, and the rest of the species and the slab's nearest atoms follow.", "cell_ang": [[11.87, 0.0, 0.0], [-4.945, 11.033, 0.0], [0.0, 0.0, 24.0]], "atoms": ["Hf1 0.00 0.00 0.00", "N2 -0.55 2.14 -0.23", "C3 -1.88 0.08 2.46", "C4 1.64 -2.54 -0.38", "N5 -1.72 -0.38 1.10", "Hf6 -0.15 2.00 -2.47", "O7 -1.28 -0.02 -1.98", "O8 1.34 0.75 -1.54", "N 0.23 -2.20 -0.53", "C -0.49 -3.14 0.36", "H 1.94 -2.60 0.67", "H 1.86 -3.56 -0.78", "H 2.30 -1.79 -0.84", "H -1.56 -3.01 0.28", "H -0.19 -2.99 1.40", "H -0.24 -4.18 0.09", "C 2.77 0.60 1.30", "N 1.45 0.02 1.45", "C 1.36 -0.70 2.70", "H 3.55 -0.17 1.38", "H 2.88 1.09 0.33", "H 2.97 1.34 2.09", "H 0.40 -1.21 2.80", "H 1.48 -0.03 3.57", "H 2.15 -1.46 2.78", "C 0.37 3.07 0.43", "C -1.92 2.50 0.15", "H 1.40 2.83 0.18", "H 0.26 3.02 1.52", "H 0.17 4.11 0.13", "H -2.65 1.87 -0.37", "H -2.08 2.35 1.22", "H -2.14 3.54 -0.09", "C -2.97 -0.90 0.61", "H -3.75 -0.12 0.56", "H -2.88 -1.33 -0.39", "H -3.37 -1.70 1.25", "H -1.00 0.63 2.81", "H -2.75 0.75 2.57", "H -2.04 -0.76 3.16", "Hf 2.51 0.13 -3.12", "O 1.24 3.53 -2.50", "O 0.88 1.14 -4.07", "O -1.91 1.92 -3.71", "O -1.22 3.86 -2.22", "Hf -3.15 0.37 -3.00", "Hf -0.66 -2.14 -2.68", "Hf 2.45 -3.29 -3.11", "O 0.52 -3.90 -2.78", "O 1.30 -1.51 -3.04", "O -1.91 -3.71 -2.08", "O -2.68 -1.61 -3.49", "O -4.82 -2.71 -1.62", "O -4.15 4.69 -1.64", "O 4.35 -3.69 -2.21", "O -4.27 2.17 -2.75", "O 4.36 0.07 -2.07", "Hf -5.70 5.51 -2.55", "Hf -3.11 3.85 -3.09", "Hf -0.01 5.36 -2.83", "O 3.69 -1.71 -3.78", "O 3.54 2.05 -3.56", "O -5.06 -0.14 -2.52", "O 2.87 -5.25 -3.62"]}, "run_times": ["the ground state of a slab in VASP, in PBEsol and then r²SCAN and then HSE06, with its answer to a field (145 atoms): 4,980 s on 16 vCPUs (AMD EPYC).", "a core hole of a slab in VASP, in PBEsol and then r²SCAN and then HSE06, 8 runs (145 atoms): 1,888 to 3,425 s each on 16 vCPUs (AMD EPYC, Intel Xeon)."]}